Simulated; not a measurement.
{"formula": "PuPd6Hg", "space_group": "P4/mmm", "property": "relaxed structure and formation energy", "method": {"name": "r²SCAN", "program": "dft", "known_error": "On compounds of Pa to Cm in our tests, with or without rVV10, it missed over 50 measured formation enthalpies by 0.07 to 0.08 eV per atom and 147 volumes by 2.2% on average."}, "notes": ["A learned potential took the relaxation's first steps, and DFT finished it. No distortion of lower symmetry was looked for, except any that an order of spins or orbitals brings, so the crystal may be unstable against one.", "The values with spin–orbit coupling rest on a further run, with no atom moved and the spins started along c. All the others leave it out. With Pa to Cm we haven't tested the coupling's effect on the formation energy against measurement, and it can differ much between functionals and between programs.", "The hull is built from a list of measured and predicted phases of these elements, in the same method. Most of those were relaxed by a learned potential and then loosely by DFT, which in a few left the potential's cell as it was.", "In our tests the cohesive energies of 22 transition metals missed by 0.4 eV per atom on average, and a compound carries its elements' errors in proportion.", "In our tests the cohesive energies of Th to Cm missed by up to 1 eV per atom.", "The density takes Pu's mass number as 244.", "The states at the Fermi level are averaged over about 0.1 eV.", "A label such as Pd1 counts that element's sites, in the structure's order.", "Our list of phases has no other structure of this formula, so none was compared.", "A partly filled 5f shell has several states in r²SCAN, and a calculation can end in one that is up to 0.1 eV per atom above the lowest, with another gap and another ranking of the magnetic orders. In our tests, r²SCAN's volumes for metals with moments on plutonium ran from 6% too small to 10% too large.", "The moments on plutonium are the spins alone, without the orbital moment, which opposes the spin and is usually as large or larger. The real moments on plutonium, and their order, may be quite different, and in many such metals they vanish. With five 5f electrons plutonium's real moment is about 1 μB at most, and with six it is zero, so a larger spin here doesn't mean a larger real moment.", "Plutonium has no stable isotope, so this crystal is radioactive.", "DFT can miss strong correlation in the 5f bands of plutonium, so the real states at the Fermi level may be quite different.", "r²SCAN can give a metal moments that are too large, or that the real one lacks, and can choose the wrong order."], "caution": "Some of these results are doubtful; see the notes after them.", "structure": {"cell": {"a": 4.074, "c": 8.102}, "sites": [["Pu", "1a", 0, 0, 0], ["Pd", "1c", 0.5, 0.5, 0], ["Pd", "1d", 0.5, 0.5, 0.5], ["Pd", "4i", 0, 0.5, 0.2482], ["Hg", "1b", 0, 0, 0.5]], "relaxed_in": "r²SCAN", "before_relaxation": {"source": "a calculated one from the Open Quantum Materials Database", "space_group": "P4/mmm", "cell": {"a": 4.095, "c": 8.149}, "sites": [["Pu", "1a", 0, 0, 0], ["Pd", "1c", 0.5, 0.5, 0], ["Pd", "1d", 0.5, 0.5, 0.5], ["Pd", "4i", 0, 0.5, 0.2477], ["Hg", "1b", 0, 0, 0.5]]}}, "values": {"formation_energy_eV_per_atom": -0.471, "energy_above_hull_meV_per_atom": 0, "cohesive_energy_eV_per_atom": 4.01, "band_gap_eV": 0.0, "states_at_fermi_level_per_eV_per_atom": 0.38, "unenhanced_sommerfeld_coefficient_mJ_per_K2_per_mol_of_atoms": 0.9, "density_g_per_cm3": 13.38, "volume_Å3_per_atom": 16.81, "magnetic_order": "antiferromagnetic", "kind_of_order_is_decided_in_this_method": false, "net_moment_μB_per_formula_unit": 0.0, "formation_energy_with_spin_orbit_eV_per_atom": -0.498, "band_gap_with_spin_orbit_eV": 0.0, "states_at_fermi_level_with_spin_orbit_per_eV_per_atom": 0.36, "dimensions_of_bonding": 3, "is_polar": false, "nearest_neighbours_Å": {"Pd–Pd": 2.86, "Pu–Pd": 2.86, "Pd–Hg": 2.88}, "neighbours": {"Pu": "12 Pd (8 at 2.86 and 4 at 2.88 Å) [cuboctahedron]", "Pd1": "8 Pd at 2.86 Å and 4 Pu at 2.88 Å [cuboctahedron]", "Pd2": "4 Hg at 2.88 Å and 8 Pd at 2.88 Å [cuboctahedron]", "Pd3": "2 Pu at 2.86 Å, 8 Pd (2 at 2.86 and 6 at 2.88 Å) and 2 Hg at 2.88 Å [cuboctahedron]", "Hg": "12 Pd at 2.88 Å [cuboctahedron]"}, "lowest_mixture_of_other_formulas": [{"formula": "PuPd5", "space_group": "Cmmm", "share_of_atoms": 0.5, "formation_energy_eV_per_atom": -0.524, "structure_is_from": "Alexandria"}, {"formula": "Pd5Hg3", "space_group": "Cmmm", "share_of_atoms": 0.333, "formation_energy_eV_per_atom": -0.213, "structure_is_from": "OQMD"}, {"formula": "PuPd3", "space_group": "Pm-3m", "share_of_atoms": 0.167, "formation_energy_eV_per_atom": -0.711}], "energy_above_that_mixture_meV_per_atom": -20}, "notes_on_the_results": {"notes": ["The formation energy is relative to distorted δ-Pu (not its usual form, antiferromagnetic in r²SCAN, unlike the real metal), fcc Pd (ferromagnetic in r²SCAN, unlike the real metal; the moments lower that metal by about 10 meV per Pd atom) and solid Hg.", "Its orders lie further apart than couplings of spins could put them, mostly by their fillings of the 5f orbitals, so the order is in doubt."]}, "run_times": {"relaxation_and_ground_state": ["The learned potential PET-OMat, first guess at the structure, which DFT may not use (8 atoms): 11 s on 4 vCPUs (AMD EPYC).", "r²SCAN single point, 9 runs (8 atoms, spin-polarised): from 40 s (64 k-points) to 3.3 min (864 k-points, light settings) on 4 vCPUs (Intel Xeon), summing to 16 min.", "r²SCAN single point, 16 runs (spin-polarised): from 22 s (16 atoms, 200 k-points, light settings) to 5.0 min (32 atoms, 216 k-points, light settings) on 16 vCPUs, summing to 33 min.", "r²SCAN single point, 2 runs (spin-polarised): 8.6 min (16 atoms, 324 k-points) and 23 min (32 atoms, 168 k-points) on 32 vCPUs (Intel Xeon).", "r²SCAN relaxation, 13 runs (spin-polarised): from 82 s (8 atoms, 294 k-points, 7 steps) to 54 min (32 atoms, 200 k-points, 6 steps) on 16 vCPUs, summing to 2.7 h.", "r²SCAN relaxation, 3 runs (spin-polarised): from 18 min (32 atoms, 80 k-points, 8 steps) to 29 min (32 atoms, 168 k-points, 7 steps) on 32 vCPUs, summing to 68 min.", "r²SCAN relaxation, with its SCF unconverged (16 atoms, 168 k-points, spin-polarised): 87 s on 16 vCPUs (AMD EPYC).", "r²SCAN single point with band energies (16 atoms, 324 k-points, bands at 154 k-points, spin-polarised): 1.8 min on 16 vCPUs (Intel Xeon).", "r²SCAN single point with density of states (16 atoms, 64 k-points, 512-point k-mesh for the density of states, spin-polarised): 61 s on 16 vCPUs (Intel Xeon).", "r²SCAN+SOC single point with density of states (16 atoms, 64 k-points, 512-point k-mesh for the density of states): 11 min on 16 vCPUs (Intel Xeon).", "Together these used 111 vCPU-hours."]}}